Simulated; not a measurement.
{"formula": "Ba3Al2Ge2", "space_group": "Immm", "property": "relaxed structure and formation energy", "method": {"name": "r²SCAN", "program": "dft", "known_error": "On alloys and other crystals with few anions or none in our tests, it missed measured formation enthalpies by 0.05 eV per atom and volumes by 1.5% on average."}, "notes": ["A learned potential took the relaxation's first steps, and DFT finished it. No distortion of lower symmetry was looked for, except any that an order of spins or orbitals brings, so the crystal may be unstable against one.", "The hull is built from a list of measured and predicted phases of these elements, in the same method. Most of those were relaxed by a learned potential and then loosely by DFT, which in a few left the potential's cell as it was.", "The states at the Fermi level are averaged over about 0.1 eV.", "A label such as Ba1 counts that element's sites, in the structure's order.", "The formation energy is relative to bcc Ba, fcc Al and diamond Ge.", "Our list of phases has no other structure of this formula, so none was compared."], "structure": {"cell": {"a": 4.349, "b": 5.166, "c": 20.011}, "sites": [["Ba", "2a", 0, 0, 0], ["Ba", "4j", 0.5, 0, 0.1839], ["Al", "4i", 0, 0, 0.4353], ["Ge", "4j", 0.5, 0, 0.3651]], "relaxed_in": "r²SCAN", "before_relaxation": {"source": "a calculated one from the Materials Project", "space_group": "Immm", "cell": {"a": 4.362, "b": 5.181, "c": 20.003}, "sites": [["Ba", "2a", 0, 0, 0], ["Ba", "4j", 0.5, 0, 0.184], ["Al", "4i", 0, 0, 0.4354], ["Ge", "4j", 0.5, 0, 0.3657]]}}, "values": {"formation_energy_eV_per_atom": -0.587, "energy_above_hull_meV_per_atom": 0, "cohesive_energy_eV_per_atom": 3.59, "band_gap_eV": 0.0, "states_at_fermi_level_per_eV_per_atom": 0.37, "unenhanced_sommerfeld_coefficient_mJ_per_K2_per_mol_of_atoms": 0.88, "density_g_per_cm3": 4.51, "volume_Å3_per_atom": 32.12, "magnetic_order": "none", "dimensions_of_bonding": 3, "is_polar": false, "nearest_neighbours_Å": {"Al–Al": 2.59, "Al–Ge": 2.59, "Ba–Al": 3.52, "Ba–Ge": 3.52}, "neighbours": {"Ba1": "8 Al at 3.62 Å, 4 Ge at 3.74 Å and 6 Ba (4 at 4.28 and 2 at 4.35 Å)", "Ba2": "5 Ge (4 at 3.52 and 1 at 3.63 Å), 2 Al at 3.52 Å and 8 Ba (2 at 4.28, 4 at 4.29 and 2 at 4.35 Å)", "Al": "1 Al at 2.59 Å, 2 Ge at 2.59 Å and 6 Ba (2 at 3.52 and 4 at 3.62 Å)", "Ge": "2 Al at 2.59 Å (114° apart) and 7 Ba (4 at 3.52, 1 at 3.63 and 2 at 3.74 Å)"}, "lowest_mixture_of_other_formulas": [{"formula": "Ba10Al3Ge7", "space_group": "P6_3/mcm", "share_of_atoms": 0.714, "formation_energy_eV_per_atom": -0.634, "structure_is_from": "the Materials Project"}, {"formula": "BaAl4", "space_group": "I4/mmm", "share_of_atoms": 0.179, "formation_energy_eV_per_atom": -0.28, "structure_is_from": "the Materials Project"}, {"formula": "BaAlGe", "space_group": "P-6m2", "share_of_atoms": 0.107, "formation_energy_eV_per_atom": -0.572, "structure_is_from": "the Materials Project"}], "energy_above_that_mixture_meV_per_atom": -22}, "notes_on_the_results": {"notes": ["The relaxed crystal is itself among the listed phases, one from the Materials Project, and the Materials Project or the COD lists a sample in its space group.", "No moments survive from a start with parallel spins."]}, "run_times": {"relaxation_and_ground_state": ["r²SCAN single point, 4 runs (7 atoms): from 10 s (160 k-points, light settings) to 23 s (160 k-points, spin-polarised, light settings) on 4 vCPUs, summing to 68 s.", "r²SCAN relaxation (7 atoms, 240 k-points, 4 steps): 10 s on 16 vCPUs (AMD EPYC).", "r²SCAN single point with band energies (7 atoms, 200 k-points, bands at 220 k-points): 6 s on 16 vCPUs (AMD EPYC).", "Together these used 8.8 vCPU-minutes."]}}